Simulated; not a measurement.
{"film": "borophosphosilicate glass with three B and two P to 14 Si", "guest": "Na", "method": "Plane-wave PAW DFT in our DFT code, at Γ, in fixed periodic cells with one added atom of the guest. Many starts were proposed by a learned potential, and r²SCAN found every structure here, with a cutoff of 330 eV, coarse grids and a held total spin. Energies are single points at those structures, with a free spin and the program's search for lower electronic states, in r²SCAN, r²SCAN+rVV10 and PBEsol at 570 eV, and in HSE06 and DD-PBE0 at 510 eV. (The cutoffs are smooth, and the program's warnings quote their upper ends, 10% higher.) Another method may prefer another site, spin or path than r²SCAN's. DD-PBE0 is PBE0 with 1/ε∞ of exact exchange, here 0.46. A full shell with a wide gap was tested for a magnetic state only in r²SCAN. There is no spin–orbit coupling, and no thermal or zero-point term. A cell's highest filled and lowest empty Kohn–Sham levels are given where they lie at the guest, shifted for its images, which can put them outside the gap.", "cells": "The film is modelled by 5 periodic cells, with no surface, which were chosen from 12 for a low energy and a wide gap. Each was built from chosen groups, with no dangling bond, by Wooten, Winer and Weaire's bond switching on our own rough springs, at a chosen 2.18 g/cm³, so its chemistry is assumed, and a deposited film has more defects. The learned potential PET-MAD-S 1.6 then relaxed each, with or without a brief anneal, and kept whichever of 40 or more local disturbances lowered it, and r²SCAN+rVV10 relaxed it to zero stress. This record uses 2 of them.", "check_against_measurements": "We found no measured energy of solution or charge level to check these against. Ten ions' bonds in silica, two silicate glasses and As₂Se₃ were a mean of 3.7% from those in X-ray absorption, and mostly too long, which missed our mark of 3%. The measured ions have compensating charges nearby, which these lack, and six are in a glass of another composition.", "known_errors": "Cells scatter by a median 0.14 eV, and in 10 trials another seed's first search moved the stablest energy by a mean of 0.15 eV (each about 6% of a typical one), and at worst by 0.65 eV. In cells four times as large, 9 energies at charge +1 moved by a mean of 0.02 eV (about 1%), 16 at +2 by 0.10 eV (2%), and 10 at higher charges by 0.25 eV (5%), and at worst by 0.53 eV. About a tenth of charged sites have a potential that is centred away from the guest, and can be further off. VASP's r²SCAN, at the same structures, differed from 21 energies of solution by a mean of 0.04 eV (1.5%). A search twice as hard found a site over 0.1 eV lower for 16 of 81 charges, and ended that much higher for 3. Real films have rarer and deeper sites, and other defects, than a few small cells do, and their density may differ.", "film_alone": {"atoms_in_a_cell": {"Si": 28, "B": 6, "P": 4, "O": 75}, "density_g_per_cm3": 2.26, "r²SCAN_permittivity_at_Γ_as_a_median_of_three_cells": {"static": 3.95, "optical": 2.19}, "gap_at_Γ_eV": {"r²SCAN": 5.89, "r²SCAN+rVV10": 5.76, "PBEsol": 5.25, "HSE06": 7.01, "DD-PBE0": 9.91}}, "definitions": "An energy of solution is that of moving one atom from its own crystal (bcc Na, relaxed in each semilocal method on a dense mesh), or from the vacuum, to the lowest site found in a cell. Any electrons go to or from the middle of that method's gap. A real contact sets another Fermi level, and each eV higher adds the charge × 1 eV, so a negative energy needn't mean that the metal dissolves. A charge is the whole cell's, and needn't be the guest's oxidation state. Its images are corrected by Kumagai and Oba's scheme. Charges from 0 to +1 were tried. A learned potential relaxed over 100 starts in a cell, in its voids and its bonds, and at each charge r²SCAN relaxed the lowest few and some others. The guest replaces no atom, so a slow reaction with the film could end lower. A charge has values only if r²SCAN leaves no loose electron, hole or spin in the film in at least half of the cells, though the film's own bonds may take up or give a pair of electrons. A level under 0 or over the gap lies in a band. Two of the film's atoms count as bonded up to 0.33 Å over their covalent radii's sum, unless both are Si, Ge, B or P and they share two or more N, O or C neighbours. A bond is listed as broken or made only if their distance also changes by over 0.5 Å, and a metal's contacts with metals, Si or Ge aren't listed.", "stablest_charge_at_mid-gap": {"r²SCAN": "+1", "r²SCAN+rVV10": "+1", "PBEsol": "+1", "HSE06": "+1", "DD-PBE0": "+1"}, "its_mean_energy_of_solution_eV": {"from_its_crystal": {"r²SCAN": -2.38, "r²SCAN+rVV10": -2.52, "PBEsol": -2.19}, "from_the_free_atom": {"r²SCAN": -3.46, "r²SCAN+rVV10": -3.65, "PBEsol": -3.34, "HSE06": -3.58, "DD-PBE0": -4.0}}, "references'_moments_μB": {"the_free_atom": 1.0}, "methods_agree_on": {"the_sign_from_its_crystal": true, "the_sign_from_the_free_atom": true}, "by_charge": {"+1": {"mean_from_its_crystal_eV": {"r²SCAN": -2.38, "r²SCAN+rVV10": -2.52, "PBEsol": -2.19}, "mean_from_the_free_atom_eV": {"r²SCAN": -3.46, "r²SCAN+rVV10": -3.65, "PBEsol": -3.34, "HSE06": -3.58, "DD-PBE0": -4.0}, "r²SCAN_lowest_sites": {"cell 1": {"from_its_crystal_eV": -2.5, "charge_correction_in_that_eV": 0.43, "film's_bonds_changed": "none", "neighbours_Å": "O 2.18, O 2.25, O 2.64, O 2.77", "guest's_Bader_charge_e": 0.92, "cell's_moment_μB": 0, "atoms_within_3.6_Å_of_the_guest_xyz": "O 0.22 -2.06 0.68; O -0.74 1.01 -1.87; O 2.53 0.61 -0.44; O 0.25 1.60 2.25; O -2.12 -1.81 -1.29; O 0.12 -2.24 -2.57; O 2.45 -1.79 -1.61; Si -0.69 2.86 1.89; O -2.15 2.21 1.72; Si 3.37 -0.75 -0.81; O -0.30 3.52 0.47; P 0.03 -3.51 0.62; O 1.75 -0.18 3.10; O 1.57 2.95 -1.29; Si 2.78 2.23 -0.49"}, "cell 2": {"from_its_crystal_eV": -2.27, "charge_correction_in_that_eV": 0.44, "film's_bonds_changed": "none", "neighbours_Å": "O 2.27, O 2.29, O 2.45, O 2.81", "guest's_Bader_charge_e": 0.92, "cell's_moment_μB": 0, "atoms_within_3.6_Å_of_the_guest_xyz": "O -0.34 -0.96 -2.03; O 0.06 2.16 -0.76; O -2.08 -1.03 0.78; O -0.44 0.63 2.71; O 1.14 -1.38 2.32; O 1.76 1.04 -2.17; P 0.85 2.31 -1.99; Si -3.23 0.15 0.83; Si 0.01 -0.80 3.33; O -2.70 1.36 1.73; P 0.35 -1.77 -3.04; Si -2.44 -2.57 0.34"}}}}, "charges_with_no_value": {"0": "In r²SCAN an electron lies in the film, away from the guest, in most or all of the cells."}, "run_times": ["the guest's starting places, by geometry alone, 2 runs: 17 s each on 4 vCPUs (Intel Xeon).", "relaxations with a learned potential, and not DFT, 8 runs (114 atoms): 5 to 35 s each on one shared H100.", "relaxations at each charge, in r²SCAN at the searches' cutoff, in our DFT code, 2 runs (114 atoms): 900 to 947 s each on 8 vCPUs (AMD EPYC).", "single points in r²SCAN, then r²SCAN+rVV10, then PBEsol, with the search for lower states, in our DFT code, 4 runs (113 to 114 atoms): 68 to 93 s each on 8 vCPUs (AMD EPYC, Intel Xeon).", "single points in HSE06, then DD-PBE0, with the search for lower states, in our DFT code, 4 runs (113 to 114 atoms): 14 to 17 s each on one H200.", "relaxations of the film with the guest taken out, in r²SCAN at the searches' cutoff, in our DFT code, 2 runs (113 atoms): 59 to 121 s each on 4 vCPUs (AMD EPYC).", "the free atom in r²SCAN, in our DFT code (1 atoms): 24 s on 8 vCPUs (AMD EPYC).", "the free atom in r²SCAN+rVV10, in our DFT code (1 atoms): 30 s on 8 vCPUs (AMD EPYC).", "the free atom in PBEsol, in our DFT code (1 atoms): 10 s on 8 vCPUs (AMD EPYC).", "the free atom in HSE06, in our DFT code (1 atoms): 23 s on 8 vCPUs (AMD EPYC).", "the free atom in DD-PBE0, in our DFT code (1 atoms): 29 s on 8 vCPUs (AMD EPYC).", "the guest's own crystal, relaxed in r²SCAN, in our DFT code (1 atoms): 10 s on 8 vCPUs (AMD EPYC).", "the guest's own crystal, relaxed in r²SCAN+rVV10, in our DFT code (1 atoms): 10 s on 8 vCPUs (AMD EPYC).", "the guest's own crystal, relaxed in PBEsol, in our DFT code (1 atoms): 8 s on 8 vCPUs (AMD EPYC)."]}